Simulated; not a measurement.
{"material": "amorphous Sc₀.₆Ga₀.₄O₁.₅ on monolayer WSe₂", "family": "amorphous insulators on monolayer channels", "design": {"channel": "WSe2", "host": "Sc", "guest": "Ga", "share": 0.4, "nitrogen": 0}, "what": "one periodic stack of amorphous Sc₀.₆Ga₀.₄O₁.₅ and monolayer WSe₂, with two interfaces", "formula": "Ga21Sc31W12H8O82Se24", "method": "A stack is periodic, with one perfect trigonal prismatic sheet of 12 formula units between the two faces of a film of the insulator. The film was melted and quenched alone by the learned potential PET-MAD, with every mass set to 25 u, and four hydrogens on each face, which extra anions balance (two H₂O in an oxide). Restraints kept it within 21 Å, the anions apart, and each hydrogen on an anion near its face. That potential, with D3's dispersion, laid the sheet on the film and set the stack's height. Then r²SCAN+rVV10 relaxed its atoms for up to about eight steps at Γ, and r²SCAN at one other k-point lined up the sheet and the film's middle by the potentials at their atoms. The insulator's edges are medians over 6 cells of the glass alone, which PET-MAD quenched and r²SCAN relaxed. They are from PBE0 with 1/ε∞ of exact exchange, in one snapshot of PET-MAD's zero-point and 300 K vibrations. The sheet is cut from the 2H crystal, as r²SCAN+rVV10 relaxes that. Its edges are the free sheet's in HSE06, each moved as spin–orbit coupling moves r²SCAN's. The code is our DFT code, but for the crystal, the spin–orbit shifts and the glass's ε∞, which are VASP's.", "check_against_measurements": {"summary": "This method failed its check, against 20 barriers for holes by photoemission on MoS₂ and WS₂ of one or more layers. A change of insulator was 1.31 eV off (root mean square), where 0.5 was allowed and predicting no change gives 1.28. The values were 1.0 eV off, and the worst, one each of TiO₂ and ZnO, 2.5 eV. Three changes of channel on silica were 0.95 eV off, against 0.57. Six conduction edges by internal photoemission were from 0.4 eV too low to 1.4 eV too high. These figures are from before hydrogen was tethered to the anions in the melt. The channel's gap, which the barrier for electrons subtracts, is unchecked, as are the density, the permittivity and the bonds.", "properties": {}}, "caveats": ["The barriers rest on the dipoles of the film's faces, which the potential and the assumed amount of hydrogen set, and the standard errors leave that out. The potential feels no long-range field, and nothing keeps a film unpolarised. So a stack's barriers are for the film's middle, between faces whose own can differ by 2 eV. An insulator that is grown on a sheet may meet it quite differently, and its screening of the sheet's gap isn't included.", "A stack has a gap if r²SCAN gives it over 0.3 eV at its one k-point. The others are averaged in, and the mean is unsound if they are the majority.", "By our own rule, a cell is partly crystallised if its cations' strongest Bragg peak is over half a perfect crystal's. Glassy ones have 0.15 to 0.4 of it, and some lie between.", "The hybrid's gaps of these glasses can miss those of real films by about 2 eV either way. Silica's is 9.9 eV against a measured 8.9 (Afanas'ev and Stesmans, 2000).", "The quick quench leaves defects in some films, such as molecules of water, or silicon with under four anions."], "this_stack": {"electron_barrier_ev": 1.575, "hole_barrier_ev": 2.083, "r2scan_gap_at_one_k_point_ev": 2.278}, "mean_of_all_stacks": {"electron_barrier_ev": 1.123, "hole_barrier_ev": 2.538, "percent_with_a_gap": 100.0}, "partly_crystallised": false, "strongest_bragg_peak_of_the_cations": 0.276, "closest_pair_across_without_hydrogen": {"atoms": "Se–O", "angstrom": 3.02}, "hydrogens_on_no_anion": 0, "oxygens_with_two_or_more_hydrogens": 0, "quench_ps": 15.0, "structure_from_learned_potential": {"lattice_angstrom": [[11.424, 0.0, 0.0], [-5.712, 9.894, 0.0], [0.0, 0.0, 23.628]], "sites_fractional": [["W", 0.1835, 0.6708, 0.062], ["Se", 0.851, 0.3383, 0.9909], ["Se", 0.8494, 0.3372, 0.1321], ["W", 0.3501, 0.0023, 0.0622], ["Se", 0.017, 0.6717, 0.992], ["Se", 0.0162, 0.6701, 0.1328], ["W", 0.1841, 0.1708, 0.0634], ["Se", 0.851, 0.8389, 0.9931], ["Se", 0.8504, 0.8385, 0.1326], ["W", 0.3504, 0.504, 0.0622], ["Se", 0.0181, 0.1714, 0.9926], ["Se", 0.0168, 0.1717, 0.1331], ["W", 0.5168, 0.8377, 0.0616], ["Se", 0.1841, 0.5041, 0.9916], ["Se", 0.1837, 0.5043, 0.1321], ["W", 0.5179, 0.3386, 0.0617], ["Se", 0.1845, 0.0037, 0.9933], ["Se", 0.1843, 0.0038, 0.1335], ["W", 0.6842, 0.6711, 0.0625], ["Se", 0.3495, 0.3358, 0.9926], ["Se", 0.3521, 0.3386, 0.1329], ["W", 0.8511, 0.0055, 0.0627], ["Se", 0.5175, 0.6702, 0.9918], ["Se", 0.5175, 0.6716, 0.1324], ["W", 0.6852, 0.1712, 0.0611], ["Se", 0.3498, 0.8367, 0.9913], ["Se", 0.3505, 0.8366, 0.1321], ["W", 0.8501, 0.5038, 0.0618], ["Se", 0.5167, 0.1701, 0.9915], ["Se", 0.5178, 0.1711, 0.1302], ["W", 0.0175, 0.8379, 0.0631], ["Se", 0.684, 0.5051, 0.9913], ["Se", 0.684, 0.5044, 0.1324], ["W", 0.0166, 0.338, 0.0621], ["Se", 0.6853, 0.004, 0.9916], ["Se", 0.6831, 0.0047, 0.132], ["O", 0.2796, 0.8211, 0.5869], ["O", 0.6479, 0.799, 0.457], ["O", 0.876, 0.7366, 0.8716], ["Ga", 0.3431, 0.7492, 0.6389], ["Sc", 0.9824, 0.6383, 0.6585], ["O", 0.8463, 0.26, 0.3092], ["Sc", 0.0025, 0.4461, 0.3276], ["O", 0.2787, 0.2198, 0.7952], ["O", 0.8878, 0.7307, 0.4696], ["Sc", 0.944, 0.3833, 0.8067], ["O", 0.3198, 0.1243, 0.5726], ["Ga", 0.438, 0.3586, 0.8266], ["O", 0.8481, 0.946, 0.5354], ["O", 0.2479, 0.0927, 0.4413], ["Ga", 0.5137, 0.0042, 0.2885], ["O", 0.0802, 0.032, 0.8758], ["O", 0.2322, 0.8526, 0.8023], ["Sc", 0.0868, 0.1727, 0.8168], ["O", 0.3981, 0.6933, 0.8233], ["O", 0.0783, 0.1234, 0.6055], ["O", 0.6187, 0.8971, 0.7772], ["O", 0.476, 0.0849, 0.4597], ["Ga", 0.3637, 0.4912, 0.589], ["O", 0.6841, 0.1212, 0.6939], ["O", 0.3017, 0.0608, 0.3101], ["Sc", 0.187, 0.8487, 0.3066], ["Ga", 0.1597, 0.0132, 0.616], ["Ga", 0.3717, 0.0822, 0.3902], ["Ga", 0.6089, 0.2314, 0.808], ["O", 0.7384, 0.3511, 0.4184], ["O", 0.4747, 0.6743, 0.3165], ["Sc", 0.3763, 0.9725, 0.5338], ["O", 0.1851, 0.7782, 0.4854], ["Sc", 0.5967, 0.0006, 0.4298], ["O", 0.9983, 0.8048, 0.2995], ["O", 0.1327, 0.5572, 0.7773], ["Sc", 0.6834, 0.1123, 0.5599], ["O", 0.0943, 0.9397, 0.5346], ["O", 0.6176, 0.4537, 0.3121], ["Sc", 0.6188, 0.8127, 0.5438], ["O", 0.9409, 0.5503, 0.8394], ["O", 0.275, 0.3892, 0.5264], ["O", 0.2235, 0.8904, 0.3871], ["Sc", 0.6526, 0.9225, 0.691], ["O", 0.0029, 0.8416, 0.6403], ["O", 0.7058, 0.705, 0.5763], ["O", 0.8727, 0.0372, 0.8424], ["Sc", 0.1316, 0.6454, 0.5485], ["Ga", 0.629, 0.6133, 0.6414], ["O", 0.3556, 0.4432, 0.8687], ["Ga", 0.9115, 0.8967, 0.8345], ["O", 0.6928, 0.3009, 0.5327], ["Sc", 0.4816, 0.0809, 0.6805], ["Sc", 0.0947, 0.8964, 0.4531], ["O", 0.0186, 0.4067, 0.409], ["O", 0.4927, 0.2706, 0.3874], ["Ga", 0.7137, 0.0311, 0.83], ["Sc", 0.5191, 0.2849, 0.5819], ["Sc", 0.6699, 0.7993, 0.2838], ["Ga", 0.4989, 0.4275, 0.3692], ["O", 0.1893, 0.4954, 0.2745], ["Ga", 0.5799, 0.2794, 0.4625], ["O", 0.5397, 0.936, 0.5152], ["O", 0.7182, 0.6952, 0.2378], ["O", 0.8858, 0.2027, 0.6047], ["Sc", 0.0808, 0.2928, 0.5692], ["O", 0.5433, 0.9694, 0.8666], ["O", 0.0693, 0.2076, 0.4838], ["Ga", 0.7127, 0.4144, 0.6944], ["O", 0.4916, 0.4519, 0.6139], ["Sc", 0.1697, 0.4104, 0.4549], ["O", 0.1597, 0.6227, 0.6572], ["O", 0.3298, 0.4241, 0.3775], ["Sc", 0.7943, 0.6218, 0.292], ["O", 0.0942, 0.3482, 0.8383], ["O", 0.5797, 0.5193, 0.7983], ["O", 0.9797, 0.9626, 0.409], ["Sc", 0.8927, 0.0481, 0.4589], ["O", 0.762, 0.5927, 0.6779], ["O", 0.2684, 0.0301, 0.6842], ["Sc", 0.2581, 0.1971, 0.5071], ["O", 0.5605, 0.1791, 0.2612], ["O", 0.8511, 0.9681, 0.6826], ["Sc", 0.4755, 0.667, 0.408], ["O", 0.8654, 0.4939, 0.3092], ["O", 0.5263, 0.2814, 0.8599], ["Sc", 0.7897, 0.5906, 0.8033], ["O", 0.7706, 0.031, 0.3901], ["O", 0.7781, 0.7672, 0.7828], ["O", 0.7336, 0.3943, 0.7703], ["Sc", 0.2508, 0.0341, 0.7668], ["O", 0.4677, 0.3188, 0.5038], ["Ga", 0.7431, 0.7121, 0.4308], ["O", 0.2035, 0.4125, 0.63], ["O", 0.5469, 0.085, 0.3584], ["Ga", 0.9387, 0.908, 0.3367], ["Sc", 0.5421, 0.6667, 0.7725], ["O", 0.9851, 0.3048, 0.7311], ["Ga", 0.0838, 0.6841, 0.7967], ["O", 0.7632, 0.7456, 0.351], ["Sc", 0.9053, 0.778, 0.5542], ["O", 0.3543, 0.8463, 0.2685], ["O", 0.6774, 0.9521, 0.6058], ["O", 0.8791, 0.9878, 0.2875], ["Ga", 0.8035, 0.0865, 0.3162], ["O", 0.4474, 0.8295, 0.3962], ["O", 0.425, 0.6764, 0.5905], ["O", 0.0561, 0.4424, 0.5219], ["O", 0.5126, 0.0892, 0.5944], ["O", 0.7573, 0.2095, 0.8267], ["Ga", 0.8838, 0.0268, 0.6079], ["O", 0.5754, 0.5579, 0.4235], ["Sc", 0.1673, 0.4694, 0.704], ["Ga", 0.2601, 0.5121, 0.8187], ["O", 0.6474, 0.9679, 0.2726], ["Sc", 0.682, 0.3123, 0.3335], ["O", 0.7896, 0.1519, 0.485], ["O", 0.5878, 0.7118, 0.6914], ["O", 0.9666, 0.6368, 0.5739], ["O", 0.8687, 0.4252, 0.6652], ["O", 0.4649, 0.0826, 0.7703], ["O", 0.9675, 0.6945, 0.7442], ["Sc", 0.867, 0.3495, 0.475], ["O", 0.4376, 0.8678, 0.6965], ["Ga", 0.8542, 0.2561, 0.6761], ["O", 0.3308, 0.5023, 0.7478], ["Ga", 0.3223, 0.6773, 0.296], ["O", 0.5563, 0.282, 0.6681], ["Sc", 0.9104, 0.8442, 0.7146], ["O", 0.0436, 0.9823, 0.7718], ["O", 0.3051, 0.6047, 0.4511], ["Sc", 0.4213, 0.8695, 0.7932], ["Sc", 0.255, 0.7372, 0.4162], ["O", 0.1725, 0.66, 0.3378], ["H", 0.2017, 0.4559, 0.2405], ["H", 0.2899, 0.4201, 0.3409], ["H", 0.3681, 0.1269, 0.2846], ["H", 0.5774, 0.1989, 0.2214], ["H", 0.9375, 0.7344, 0.8989], ["H", 0.4211, 0.5162, 0.8919], ["H", 0.5362, 0.0283, 0.8937], ["H", 0.0605, 0.0465, 0.914]]}, "structure_after_r2scan": {"lattice_angstrom": [[11.424, 0.0, 0.0], [-5.712, 9.894, 0.0], [0.0, 0.0, 23.628]], "sites_fractional": [["W", 0.2456, 0.7105, 0.0606], ["Se", 0.9134, 0.3777, 0.989], ["Se", 0.9121, 0.3767, 0.1311], ["W", 0.4114, 0.0425, 0.0601], ["Se", 0.0785, 0.7111, 0.9902], ["Se", 0.0782, 0.7096, 0.1315], ["W", 0.2463, 0.2101, 0.061], ["Se", 0.9121, 0.8782, 0.9913], ["Se", 0.911, 0.8764, 0.1325], ["W", 0.4121, 0.5431, 0.0599], ["Se", 0.0794, 0.2106, 0.9905], ["Se", 0.0796, 0.2111, 0.1316], ["W", 0.579, 0.8774, 0.0596], ["Se", 0.2452, 0.544, 0.9895], ["Se", 0.2467, 0.544, 0.1308], ["W", 0.5799, 0.3781, 0.0599], ["Se", 0.2452, 0.0431, 0.9899], ["Se", 0.2465, 0.0437, 0.1319], ["W", 0.7456, 0.7101, 0.0609], ["Se", 0.4124, 0.3752, 0.9899], ["Se", 0.4137, 0.3779, 0.1313], ["W", 0.9122, 0.0438, 0.0614], ["Se", 0.5797, 0.7101, 0.9891], ["Se", 0.5779, 0.7108, 0.1304], ["W", 0.7478, 0.2101, 0.0596], ["Se", 0.4105, 0.8756, 0.9897], ["Se", 0.4135, 0.8773, 0.1309], ["W", 0.9115, 0.5429, 0.0603], ["Se", 0.5796, 0.2099, 0.9892], ["Se", 0.5807, 0.2108, 0.1286], ["W", 0.0788, 0.8778, 0.0614], ["Se", 0.7457, 0.5442, 0.9893], ["Se", 0.7457, 0.5435, 0.1314], ["W", 0.079, 0.3776, 0.0604], ["Se", 0.7473, 0.0435, 0.9891], ["Se", 0.7448, 0.0434, 0.1313], ["O", 0.2666, 0.8022, 0.5777], ["O", 0.628, 0.7865, 0.4587], ["O", 0.8804, 0.7454, 0.871], ["Ga", 0.3298, 0.7431, 0.6359], ["Sc", 0.9725, 0.6296, 0.6619], ["O", 0.8211, 0.2458, 0.3094], ["Sc", 0.9796, 0.4317, 0.3263], ["O", 0.2631, 0.2201, 0.7884], ["O", 0.8636, 0.718, 0.4717], ["Sc", 0.9296, 0.3801, 0.8095], ["O", 0.309, 0.114, 0.5737], ["Ga", 0.4187, 0.3513, 0.8249], ["O", 0.8344, 0.9376, 0.5362], ["O", 0.2294, 0.0754, 0.4437], ["Ga", 0.4898, 0.9897, 0.2881], ["O", 0.0788, 0.0428, 0.8673], ["O", 0.2188, 0.847, 0.802], ["Sc", 0.0676, 0.1794, 0.8032], ["O", 0.3805, 0.6878, 0.8246], ["O", 0.0673, 0.1118, 0.6046], ["O", 0.6017, 0.8857, 0.7771], ["O", 0.4609, 0.0754, 0.461], ["Ga", 0.3498, 0.4816, 0.589], ["O", 0.6749, 0.1108, 0.6987], ["O", 0.277, 0.0465, 0.3124], ["Sc", 0.166, 0.8352, 0.3094], ["Ga", 0.1474, 0.0005, 0.6162], ["Ga", 0.353, 0.0685, 0.3914], ["Ga", 0.5927, 0.226, 0.8099], ["O", 0.7189, 0.3374, 0.4172], ["O", 0.4514, 0.663, 0.3175], ["Sc", 0.3739, 0.9734, 0.5365], ["O", 0.1184, 0.7229, 0.4792], ["Sc", 0.5769, 0.9876, 0.4304], ["O", 0.9768, 0.7899, 0.3035], ["O", 0.1134, 0.5487, 0.776], ["Sc", 0.6774, 0.108, 0.5609], ["O", 0.0817, 0.9207, 0.5364], ["O", 0.5961, 0.4417, 0.3131], ["Sc", 0.6058, 0.8042, 0.5454], ["O", 0.9302, 0.5462, 0.8426], ["O", 0.2595, 0.3773, 0.5272], ["O", 0.2098, 0.8758, 0.3899], ["Sc", 0.6376, 0.9103, 0.6906], ["O", 0.9925, 0.8303, 0.6421], ["O", 0.695, 0.6992, 0.5801], ["O", 0.8652, 0.0389, 0.8341], ["Sc", 0.1056, 0.6232, 0.5477], ["Ga", 0.615, 0.6004, 0.6433], ["O", 0.3385, 0.4358, 0.8683], ["Ga", 0.9104, 0.9017, 0.8323], ["O", 0.679, 0.292, 0.5324], ["Sc", 0.4721, 0.0739, 0.6825], ["Sc", 0.0735, 0.8773, 0.454], ["O", 0.0025, 0.3942, 0.4078], ["O", 0.4721, 0.2574, 0.3881], ["Ga", 0.7028, 0.0274, 0.8263], ["Sc", 0.5085, 0.2785, 0.5827], ["Sc", 0.6487, 0.7876, 0.2847], ["Ga", 0.4765, 0.4137, 0.3699], ["O", 0.1661, 0.4822, 0.2727], ["Ga", 0.5632, 0.2697, 0.4624], ["O", 0.5326, 0.9331, 0.5167], ["O", 0.7042, 0.6888, 0.239], ["O", 0.875, 0.1932, 0.6082], ["Sc", 0.0662, 0.2818, 0.5692], ["O", 0.5366, 0.9642, 0.8663], ["O", 0.056, 0.1938, 0.4846], ["Ga", 0.707, 0.4062, 0.6977], ["O", 0.477, 0.4411, 0.6145], ["Sc", 0.1516, 0.3932, 0.4539], ["O", 0.1501, 0.62, 0.6578], ["O", 0.3052, 0.4064, 0.3784], ["Sc", 0.7737, 0.6099, 0.2936], ["O", 0.0804, 0.3468, 0.8398], ["O", 0.5668, 0.5162, 0.8027], ["O", 0.9614, 0.9491, 0.4101], ["Sc", 0.8765, 0.0364, 0.4596], ["O", 0.7512, 0.5817, 0.6784], ["O", 0.2597, 0.0204, 0.6839], ["Sc", 0.2424, 0.1839, 0.5085], ["O", 0.531, 0.1627, 0.2613], ["O", 0.8374, 0.9581, 0.6826], ["Sc", 0.4553, 0.6564, 0.4095], ["O", 0.8429, 0.4802, 0.3088], ["O", 0.4996, 0.2678, 0.8598], ["Sc", 0.7778, 0.5886, 0.8072], ["O", 0.75, 0.0175, 0.3905], ["O", 0.7663, 0.7622, 0.7852], ["O", 0.7174, 0.3917, 0.7746], ["Sc", 0.2362, 0.0303, 0.7667], ["O", 0.4523, 0.3078, 0.5049], ["Ga", 0.7207, 0.699, 0.4322], ["O", 0.1882, 0.4065, 0.6295], ["O", 0.5227, 0.0682, 0.3586], ["Ga", 0.9163, 0.8947, 0.3382], ["Sc", 0.531, 0.6632, 0.7751], ["O", 0.9826, 0.2811, 0.7358], ["Ga", 0.0706, 0.6789, 0.7981], ["O", 0.7399, 0.7335, 0.3524], ["Sc", 0.8902, 0.7608, 0.5562], ["O", 0.33, 0.8318, 0.2682], ["O", 0.6648, 0.945, 0.6068], ["O", 0.858, 0.9753, 0.2891], ["Ga", 0.7803, 0.0729, 0.3165], ["O", 0.4243, 0.8151, 0.401], ["O", 0.4167, 0.6678, 0.5919], ["O", 0.0358, 0.4238, 0.5216], ["O", 0.505, 0.0833, 0.5967], ["O", 0.7429, 0.205, 0.8263], ["Ga", 0.8728, 0.0165, 0.6085], ["O", 0.5534, 0.5443, 0.4239], ["Sc", 0.1536, 0.4626, 0.7043], ["Ga", 0.2449, 0.5078, 0.8195], ["O", 0.6249, 0.9553, 0.2723], ["Sc", 0.6594, 0.2987, 0.3328], ["O", 0.7813, 0.1456, 0.4861], ["O", 0.5786, 0.7015, 0.6938], ["O", 0.9437, 0.6167, 0.5784], ["O", 0.8696, 0.4148, 0.6773], ["O", 0.4524, 0.0756, 0.7713], ["O", 0.9508, 0.6854, 0.7467], ["Sc", 0.8514, 0.3401, 0.4735], ["O", 0.4252, 0.8614, 0.6939], ["Ga", 0.8477, 0.2395, 0.6819], ["O", 0.3154, 0.4969, 0.7486], ["Ga", 0.299, 0.663, 0.2948], ["O", 0.5528, 0.2762, 0.6687], ["Sc", 0.8909, 0.8295, 0.7141], ["O", 0.0311, 0.9742, 0.7663], ["O", 0.2849, 0.5883, 0.4528], ["Sc", 0.4075, 0.8648, 0.7943], ["Sc", 0.2252, 0.712, 0.4169], ["O", 0.1498, 0.645, 0.3374], ["H", 0.1813, 0.4396, 0.2406], ["H", 0.2648, 0.4028, 0.342], ["H", 0.3404, 0.1118, 0.2858], ["H", 0.5566, 0.1862, 0.2222], ["H", 0.9482, 0.7486, 0.8962], ["H", 0.4072, 0.5075, 0.8909], ["H", 0.5312, 0.0253, 0.8929], ["H", 0.0734, 0.0666, 0.9059]]}, "definitions": "The barrier for holes is the channel's valence edge less the insulator's, and that for electrons is the insulator's conduction edge less the channel's. By our own rule, the glass's valence edge passes over one filled level for every 20 anions, which in oxides usually puts it 0.2 to 0.7 eV under the highest, and with nitrogen can put it further. Its conduction edge passes over up to as many empty levels that are spread over fewer than ten atoms.", "run_times": ["r²SCAN and HSE06 on the channel in our DFT code, 2 runs (3 to 12 atoms): 24 to 45 s each on 16 vCPUs (AMD EPYC, Intel Xeon).", "melt, quench and vibrations of the glass with PET-MAD, 6 runs (115 atoms): 1,354 to 2,599 s each on 4 vCPUs (AMD EPYC, Intel Xeon).", "r²SCAN relaxation of the glass in our DFT code, 6 runs (115 atoms): 100 to 635 s each on 16 vCPUs (AMD EPYC, Intel Xeon).", "levels of the glass in our DFT code, once with HSE06 and twice with dielectric-dependent PBE0, 6 runs (115 atoms): 388 to 642 s each on 16 vCPUs (AMD EPYC).", "melt and quench of the film with PET-MAD, 16 runs (142 atoms): 1,538 to 1,865 s each on 4 vCPUs (AMD EPYC, Intel Xeon).", "relaxation of the sheet on the film with PET-MAD and D3, 16 runs (178 atoms): 248 to 851 s each on 4 vCPUs (AMD EPYC, Intel Xeon).", "r²SCAN+rVV10 relaxation of the stack in our DFT code, 16 runs (178 atoms): 82 to 169 s each on 16 vCPUs (AMD EPYC, Intel Xeon)."]}